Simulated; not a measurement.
{"formula": "BaLaAg2Sb2", "space_group": "P-3m1", "property": "Bader charges", "method": {"name": "r²SCAN+rVV10, with Bader's analysis of the density", "program": "our DFT code", "known_error": "In our tests on over 100 crystals, our DFT code's and VASP's mean charges of an element differed by 0.01 e in the median, and by about 0.3 e at most, in perchlorates, where our DFT code's match a calculation with all the electrons."}, "notes": ["A Bader charge is not an oxidation state: in a salt it's usually smaller, and in an alloy it also counts how the atoms share the space.", "Our own script averages the atoms' charges, and gives any maximum of the density on a bond between two like atoms of a non-metal or metalloid to those atoms.", "Electrons between the atoms, as in an electride, count as an atom's unless the density has a maximum there.", "The values leave out spin–orbit coupling."], "values": {"mean_charges_e": {"Ba": 1.31, "La": 1.5, "Ag": -0.45, "Sb": -0.96}, "mean_basin_volumes_Å3": {"Ba": 28.8, "La": 23.8, "Ag": 24.7, "Sb": 35.8}}, "structure": {"cell": {"a": 4.753, "c": 8.871}, "sites": [["Ba", "1a", 0, 0, 0], ["La", "1b", 0, 0, 0.5], ["Ag", "2d", "1/3", "2/3", 0.2913], ["Sb", "2d", "1/3", "2/3", 0.7384]], "relaxed_in": "r²SCAN+rVV10", "starting_structure": "a calculated one from the Alexandria database"}, "ground_state": {"method": "r²SCAN+rVV10", "program": "our DFT code", "energy_above_hull_meV_per_atom": 85, "magnetic_order": "none"}, "run_times": {"this_property": ["Our DFT code, r²SCAN+rVV10 single point with Bader charges (6 atoms, 576 k-points): 24 s on 4 vCPUs (AMD EPYC)."]}}